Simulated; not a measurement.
{"formula": "Sr6Fe(CN2)2N3", "space_group": "P2_12_12", "property": "orbital make-up of the electronic states", "method": {"name": "r²SCAN, with Löwdin's projections of the states", "program": "our DFT code", "known_error": "In our tests on 61 crystals, our DFT code and VASP agreed within 0.05 eV on a centre and 1 point on a share nine times in ten, but another choice of orbitals often changes a share by 10 to 60% of itself, and typically moves a centre by 0.1 eV, or by 0.3 for an early metal's d and 0.7 for a metal's p."}, "notes": ["Our DFT code projects the states on free atoms' orbitals, made orthogonal by Löwdin's method, and our own script averages over energy, so counts and shares are approximate.", "A shell's centre is the mean energy of the middle 80% of its filled states, over all its element's atoms, and its marks are the means around their 10% and 90% points. Its count includes its share of the bonds, so a formally empty shell has one too.", "What a shell has below the lowest energy that is counted, as in the 2s bands of N, O and F, is left out, so its count can be short.", "Energies are from the valence-band top, and states are counted down to −12 eV. A shell may have gaps between its marks, so its centre is a mean and needn't be a level. Weight in a distant band can pull a mark far out, and the centre too.", "The shares of the highest filled and the lowest empty state are means over any states that are degenerate with them. Those within 0.3 eV can differ, since a flatter band nearby can outweigh that state.", "The rest of the states lies in shells that aren't named, such as most elements' outer s, or in no orbital, as between the atoms. Most metals' empty p shells aren't projected on, so their neighbours' counts and shares take in part of that weight.", "The empty d shell of Sr is projected on for the shares, and not for the counts.", "The d shell of Sr is wide enough to take in part of the neighbours' states, so its weight in the filled states can be too high.", "The remaining notes are on the crystal's structure and ground state.", "r²SCAN can choose the wrong magnetic order, or give one to a crystal that really has none."], "caution": "The crystal's structure or ground state is in some doubt; see the notes after the results.", "values": {"filled_shells": {"Fe 3d": {"electrons_per_atom": 6.5, "centre_eV": -2.05, "lower_mark_eV": -3.9, "upper_mark_eV": -0.2}, "C 2p": {"electrons_per_atom": 2.0, "centre_eV": -7.27, "lower_mark_eV": -7.6, "upper_mark_eV": -6.7}, "N 2p": {"electrons_per_atom": 4.4, "centre_eV": -3.56, "lower_mark_eV": -7.5, "upper_mark_eV": -1.0}}, "shares_within_0.3_eV_of_the_valence_band_top_percent": {"Fe 3d": 71, "N 2p": 14, "Sr 4d": 10, "the rest": 5}, "shares_within_0.3_eV_of_the_conduction_band_bottom_percent": {"Sr 4d": 53, "Fe 3d": 29, "N 2p": 6, "C 2p": 1, "the rest": 11}, "shares_of_the_highest_filled_state_percent": {"Fe 3d": 67, "Sr 4d": 16, "N 2p": 4, "the rest": 13}, "shares_of_the_lowest_empty_state_percent": {"Sr 4d": 80, "N 2p": 10, "C 2p": 4, "Fe 3d": 2, "the rest": 4}}, "structure": {"cell": {"a": 9.91, "b": 14.722, "c": 3.851}, "sites": [["Sr", "4c", 0.0712, 0.3903, 0.4457], ["Sr", "4c", 0.099, 0.8333, 0.9858], ["Sr", "4c", 0.244, 0.5572, 0.9459], ["Fe", "2a", 0, 0, 0.5181], ["C", "4c", 0.2266, 0.2195, 0.6794], ["N", "2b", 0, 0.5, 0.9384], ["N", "4c", 0.1333, 0.2484, 0.8591], ["N", "4c", 0.1681, 0.9448, 0.5221], ["N", "4c", 0.1712, 0.6922, 0.4713]], "relaxed_in": "r²SCAN", "starting_structure": "a measured one from the Crystallography Open Database"}, "ground_state": {"method": "r²SCAN", "program": "our DFT code", "energy_above_hull_meV_per_atom": 0, "magnetic_order": "antiferromagnetic", "kind_of_order_is_decided_in_this_method": false}, "notes_on_the_results": {"notes": ["The remaining notes are on the crystal's structure and ground state.", "Without a U, the gap in r²SCAN of a compound with moments on an open d shell can be several times too narrow."]}, "run_times": {"this_property": ["Our DFT code, r²SCAN single point with density of states, 2 runs (64 atoms, 63 k-points, 180-point k-mesh for the density of states, spin-polarised): 21 to 22 min each on 32 vCPUs (Intel Xeon).", "Of these, the runs added for the analysis of the shells (methods run: r²SCAN) used 12 vCPU-hours.", "Of these, the runs added for the analysis of the band edges (methods run: r²SCAN) used 11 vCPU-hours.", "A calculation may also rest on runs that weren't added for it."]}}